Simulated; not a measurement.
{"formula": "Bi3Mn4O12(NO3)", "space_group": "P312", "property": "effective masses", "method": {"name": "r²SCAN+U+rVV10 without spin–orbit coupling or phonons, as the bare bands' conductivity masses, averaged over each edge's carriers at 300 K", "program": "The DFT code and BoltzTraP2 26.3.1"}, "notes": ["A carrier's mass is the harmonic mean over directions.", "The distance to the next band is the least at one k-point, among the states within 0.1 eV of the edge.", "The masses are averaged over magnetic domains.", "Spin–orbit coupling on its heavy atoms can change the masses markedly.", "The moments are held in their order, which a real crystal may have lost at 300 K. Another order, even of nearly the same energy, can halve or double a heavy mass.", "Values are capped at 50 mₑ. A heavier mass is only rough, and the interpolation's noise can make it far too light.", "These masses can depend strongly on the U, and with the same U two codes differed by a quarter in one of our tests. Real carriers in such a crystal may hop as small polarons, which are left out.", "The remaining notes are on the crystal's structure and ground state.", "In our tests on oxides, the gap in r²SCAN with a U missed measured ones by 0.5 eV on average, and was about as often too wide as too narrow.", "With spin–orbit coupling a gap in r²SCAN+U+rVV10 is usually too narrow, so it needn't be nearer the real one than the gap without.", "r²SCAN+U+rVV10 can choose the wrong magnetic order, or give one to a crystal that really has none."], "caution": "Some of these results are doubtful; see the notes after them.", "values": {"electron_mass_mₑ": 6.9, "electron_masses_by_direction_mₑ": {"in the ab plane": 4.7, "along c": "over 50"}, "electron_density_of_states_mass_mₑ": 5.8, "effective_density_of_conduction_states_at_300_K_per_cm3": 3.5e+20, "distance_to_the_next_conduction_band_of_its_spin_eV": 0.0, "hole_mass_mₑ": 1.2, "hole_masses_by_direction_mₑ": {"in the ab plane": 1.0, "along c": 1.7}, "hole_density_of_states_mass_mₑ": 1.1, "effective_density_of_valence_states_at_300_K_per_cm3": 2.7e+19, "distance_to_the_next_valence_band_of_its_spin_eV": 0.45}, "structure": {"cell": {"a": 4.961, "c": 13.038}, "sites": [["Bi", "1a", 0, 0, 0], ["Bi", "2g", 0, 0, 0.3565], ["Mn", "2h", "1/3", "2/3", 0.1862], ["Mn", "2i", "2/3", "1/3", 0.1866], ["N", "1d", "1/3", "2/3", 0.5], ["O", "3k", 0.4792, 0.5208, 0.5], ["O", "6l", 0.0008, 0.3634, 0.7297], ["O", "6l", 0.3763, 0.0003, 0.1093]], "relaxed_in": "r²SCAN+U+rVV10 (U = 1.7 eV on Mn)", "starting_structure": "a calculated one from the Materials Project"}, "ground_state": {"method": "r²SCAN+U+rVV10", "program": "dft", "energy_above_hull_meV_per_atom": 0, "magnetic_order": "antiferromagnetic"}, "notes_on_the_results": {"notes": ["Electrons: 4.65 mₑ in the ab plane and 130 along c, with a harmonic mean of 6.86. Their density-of-states mass, with all bands and valleys, is 5.82 mₑ. At the edge's own wavevector, the next band of its spin lies 0.16 eV higher. Among the states within 0.1 eV of the edge, that vertical distance falls to zero.", "The magnetic cell is twice as large as the crystal's primitive cell. That folds the bands, so the next band can be the same one, brought from another wavevector.", "The remaining notes are on the crystal's structure and ground state.", "The crystal's relaxation began in space group P3 with 23 atoms in the primitive cell, and ended within 0.03 Å of the higher symmetry of space group P312.", "The ground state's band edges weren't searched for again with spin–orbit coupling, so its gap with that may be too wide."], "on_the_method": {"known_error": "We have no test on magnets or on bands as narrow as its electrons', whose masses depend strongly on the functional and the U, and whose real carriers often hop as small polarons."}}, "run_times": {"this_property": ["r²SCAN+U+rVV10 single point with band energies, 5 runs (46 atoms, 128 k-points, spin-polarised): from 3.0 min (bands at 61 k-points) to 9.0 min (bands at 320 k-points) on 16 vCPUs (AMD EPYC), summing to 32 min.", "BoltzTraP2, band interpolation and Boltzmann transport (46 atoms, 12 bands, 454 irreducible k-points): 6 s on 4 vCPUs (AMD EPYC).", "Together these used 8.6 vCPU-hours."]}}